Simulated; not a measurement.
{"formula": "Ti3ON", "space_group": "R3c", "property": "optical response and colour of a metal", "method": {"name": "r²SCAN", "program": "dft", "known_error": "In our tests on 21 metals, its reflectance near 633 nm missed the measured one by 4 percentage points in the median, but by 19 to 28 in copper, TiN and AuAl₂, and in an earlier test by 38 in VN."}, "notes": ["The spectrum is that of independent particles, without local fields or spin–orbit coupling. The free electrons' damping isn't calculated, but taken as 0.1 eV. The transitions between bands are smeared by 0.1 eV, and their lifetimes, which would smooth peaks and dips, are left out.", "A reflectance is a flat surface's at normal incidence, and the colour is that of its mirror reflection in daylight. They and ε are means over polarisations. The film is free-standing and has that mean ε, and the sunlight is AM1.5G. The sphere is far smaller than the wavelength, and a value for a range is a mean over photon energy. The dip is the lowest clear local minimum from 390 to 750 nm, and its place is only rough.", "The lowest plasmon is taken as the first energy at which ε₁ rises through zero with an ε₂ under 2, or under 5 if that zero is sharp. The strongest peak of energy loss can lie far higher. Over 8 eV ε₁ often grazes zero, so the plasmon can be many eV wide, and another zero could have counted. Its energy hasn't been tested against measurement."], "structure": {"cell": {"a": 5.161, "c": 14.45}, "sites": [["Ti", "18b", 0.0033, 0.3291, 0], ["O", "6a", 0, 0, 0.0903], ["N", "6a", 0, 0, 0.4115]], "relaxed_in": "r²SCAN", "starting_structure": "a calculated one from the Alexandria database"}, "values": {"unscreened_plasma_energy_of_free_electrons_eV": 3.08, "least_unscreened_plasma_energy_over_polarisations_eV": 2.99, "polarisation_of_plasmon_and_onset": "none, as they are those of the mean ε", "lowest_plasmon_eV": 13.72, "interband_onset_eV": null, "reflectance_percent": {"450 nm": 48, "550 nm": 50, "633 nm": 48, "650 nm": 48}, "permittivity_at_633_nm": {"ε1": 3.9, "ε2": 17}, "dip_in_reflectance": {"wavelength_nm": 490, "reflectance_percent": 48}, "interband_ε2": {"0.5 eV": 24, "0.75 eV": 33, "1 eV": 41, "1.25 eV": 34, "1.5 eV": 26, "2 eV": 18, "3 eV": 16, "5 eV": 6.3}, "colour_CIELAB": {"L*": 76, "a*": 0, "b*": 0, "C*": 1}, "sunlight_absorbed_by_an_opaque_piece_percent": 45, "daylight_through_a_10_nm_film_percent": 25, "width_of_hyperbolic_range_eV": 0.0, "absorption_of_a_small_sphere_in_water_um2_per_um3": {"400 to 700 nm": 14, "700 to 1350 nm": 5.0}, "mean_interband_ε2_from_800_to_2500_nm": 33}, "ground_state": {"method": "r²SCAN", "program": "dft", "energy_above_hull_meV_per_atom": 51, "magnetic_order": "none"}, "notes_on_the_results": {"notes": ["The free electrons' plasma energy is 3.08 eV (3.0 across c and 3.3 along c). The mean ε₁ first rises through zero at 0.51 eV, but with an ε₂ of 31 that is too damped to count as a plasmon. The lowest zero that is sharp, or has little loss, is the plasmon at 13.72 eV.", "Up to 8 eV, the mean ε₂ of the transitions between bands has local peaks of 41 at 1.0 eV and 6.1 at 6.0 eV. It is already over 1 at 0.3 eV, the lowest energy that is looked at, so no onset is given. A clear window, in which it stays under 1 just above the plasmon, is looked for only where the plasmon lies under 5 eV.", "At 633 nm, depending on the polarisation, it reflects 47% across c and 50% along c, a contrast of 4 points by the unrounded values.", "The absorption of a small sphere of it in water has no strong, clear peak between 0.5 and 5 eV, but rises to 82 μm² per μm³ by 5 eV. The sphere's plasmon needs ε₁ near −3.5 and a small ε₂.", "From 2.54 eV to 3.20 eV, ε₁ is negative for one polarisation and positive for another, and that is the widest of several such stretches. But to count as hyperbolic it has to be larger in size than ε₂ in both, and no such range is 0.05 eV wide. Within that stretch it comes nearest at 2.85 eV, where ε is 4.4 + 17i across c and −4.7 + 19i along c."]}, "run_times": {"this_property": ["r²SCAN single point with independent-particle optics (10 atoms, 675 k-points, 67 empty bands): 30 min on 4 vCPUs (AMD EPYC)."]}}